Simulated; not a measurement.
{"formula": "Ce3Al", "space_group": "P6_3/mmc", "property": "a calculation that gave no result", "of": "sound speeds, the Debye temperature, and rough estimates of the thermal conductivity", "method": {"name": "Christoffel's equation for sound, starting from the crystal as relaxed in r²SCAN", "program": "VASP 6.6.1", "in_general": "The elastic constants, from strained cells in the ground state's own method, give the speeds and the Debye temperature. Cahill's model gives the conductivity of a glass, and Slack's formula a rough one for the crystal, with no scattering calculated and the anharmonicity guessed from Poisson's ratio. In our test on 51 measured crystals, with r²SCAN's elastic constants, Slack's was typically off by a factor of 2.6, either way. The ground state's own program gives the stresses. Our own scripts fit the elastic constants to them, and apply the published formulas."}, "notes": ["Its times may leave out other runs that it had begun."], "structure": {"cell": {"a": 6.771, "c": 5.338}, "sites": [["Ce", "6h", 0.8165, 0.633, 0.25], ["Al", "2c", "1/3", "2/3", 0.25]], "relaxed_in": "r²SCAN", "starting_structure": "a measured one from the Crystallography Open Database"}, "notes_on_the_results": {"notes": ["It was stopped before it finished."]}, "run_times": {"this_calculation": ["VASP, r²SCAN single point, unfinished (32 atoms, 72 k-points, spin-polarised): 20 h on 32 vCPUs (AMD EPYC).", "The learned potential PET-OMat, finite-difference Hessian to precondition DFT's relaxation, 5 runs (16 atoms): 11 s each on 4 vCPUs (AMD EPYC), summing to 55 s.", "VASP, r²SCAN relaxation in a fixed cell, 3 runs (16 atoms, 486 k-points, spin-polarised): from 1.7 h (3 steps) to 7.4 h (7 steps) on 32 vCPUs (AMD EPYC), summing to 15 h.", "Together these used 1121 vCPU-hours."]}}